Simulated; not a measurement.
{"formula": "ScIn(PO4)2", "space_group": "I-4m2", "property": "piezoelectric response", "method": {"name": "r²SCAN, from the Berry phases and stresses of strained cells, the Born charges and the vibrations at Γ, at 0 K", "program": "dft", "known_error": "In our tests of r²SCAN on three crystals like wurtzite, d₃₃ was 2 to 20% from the measured one, and a soft crystal's coefficients, or those whose electrons' and atoms' parts largely cancel, can be much further off."}, "notes": ["The coefficients are the independent ones of one domain, in Voigt's notation, with x along a and y in the plane of a and b. e is for a held strain, and d for a free crystal. Both change sign in the inverted crystal.", "The remaining notes are on the crystal's structure and ground state.", "The gap in r²SCAN is typically 20 to 30% too narrow, by our tests."], "values": {"largest_longitudinal_e_C_per_m2": 0.21, "largest_longitudinal_d_pC_per_N": 1.2, "largest_shear_d_pC_per_N": 3.0, "size_of_hydrostatic_d_pC_per_N": 0.0, "largest_longitudinal_g_mV_m_per_N": 13.2, "largest_thickness_coupling_k2_percent": 0.2, "largest_shear_thickness_coupling_k2_percent": 0.9, "largest_clamped_film_e31f_C_per_m2": 0.32, "largest_harvesting_figure_GPa": 1.2, "e_C_per_m2": {"e15": -0.26, "e31": -0.02}, "d_pC_per_N": {"d15": -3.0, "d31": -0.1}, "elastic_constants_GPa": {"C11": 280, "C12": 45.0, "C13": 129, "C33": 417, "C44": 87.6, "C66": 31.1}}, "structure": {"cell": {"a": 6.642, "c": 5.847}, "sites": [["Sc", "2a", 0, 0, 0], ["In", "2c", 0, 0.5, 0.25], ["P", "2b", 0, 0, 0.5], ["P", "2d", 0, 0.5, 0.75], ["O", "8i", 0.177, 0, 0.6698], ["O", "8i", 0.319, 0, 0.0848]], "relaxed_in": "r²SCAN", "starting_structure": "a calculated one, made by putting other elements into a structure from the Materials Project or the Crystallography Open Database and relaxing it with the learned potential PET-OMat"}, "ground_state": {"method": "r²SCAN", "program": "dft", "energy_above_hull_meV_per_atom": 17, "magnetic_order": "none"}, "notes_on_the_results": {"notes": ["The longitudinal e is largest in size along (x, y, z) = (0.82, 0.00, 0.58), at −0.21 C/m². Of that, −0.01 comes from the electrons with the atoms held, and −0.20 from the atoms' shifts, to which the vibration at 1046 cm⁻¹ (58% O and 41% P, by kinetic energy) gives −0.17.", "A plate's most nearly longitudinal thickness vibration has a coupling k² of up to 0.2%, with the plate's normal along (x, y, z) = (0.85, 0.00, 0.52). Along it, the static permittivity with the cell held is 10.0, and the stiffness against stretching is 299 GPa. A shear thickness vibration's k² is up to 0.9%, with the normal along a. Its motion is along (x, y, z) = (0.00, 0.00, 1.00), with an e of 0.26 C/m² in size and a stiffness at zero field of 87.6 GPa. The static permittivity along that normal is 9.4.", "In a film that its substrate holds in the plane, the transverse coefficient e₃₁,f, which is the charge on its faces for a stretch in the plane, is up to 0.32 C/m² in size, with the film's normal along (x, y, z) = (0.87, 0.00, 0.49). With that normal, e₃₁,f is +0.32 C/m² for a stretch along (x, y, z) = (−0.49, 0.00, 0.87), against +0.09 for one across that. Of the +0.32, 0.00 comes from the electrons with the atoms held, and +0.32 from the atoms' shifts, to which the vibration at 974 cm⁻¹ (59% O and 41% P, by kinetic energy) gives +0.16. The harvesting figure e₃₁,f²/ε is up to 1.2 GPa, with the normal along (x, y, z) = (0.88, 0.00, 0.48), where the film's relative permittivity is 10.0.", "In size, the largest longitudinal d is 1.2 pC/N, along (x, y, z) = (0.82, 0.00, 0.58). The largest voltage coefficient g of a plate with electrodes on its faces, which is d over the free crystal's permittivity, both along its normal, is 13.2 mV m/N, along (x, y, z) = (0.83, 0.00, 0.55). The largest shear coefficient of any cut is 3.0 pC/N in size, with the field along a, and the shear in a plane that contains the field. The crystal isn't polar, so an equal pressure on all sides gives no polarisation."]}, "run_times": {"this_property": ["r²SCAN DFPT Γ-point phonons, permittivity and Born charges with their ground state (12 atoms, 4×4×4 k-mesh, further k-points of its own for the field's response): 19 s on 16 vCPUs (AMD EPYC).", "r²SCAN single point with Berry-phase polarisation, 5 runs (12 atoms, 5×5×5 k-mesh): 10 to 14 s each on 4 vCPUs (AMD EPYC), summing to 63 s.", "Together these used 9.3 vCPU-minutes."]}}